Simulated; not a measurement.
{"formula": "Ca2Ta2O7", "space_group": "Cmc2_1", "property": "Seebeck coefficient against doping and temperature", "of": {"carriers": "electrons"}, "method": {"name": "Boltzmann equation at a constant relaxation time, on r²SCAN's bands with spin–orbit coupling", "program": "The DFT code and BoltzTraP2 26.3.1", "known_error": "In our only tests with gaps over 1 eV in r²SCAN, on three oxides and TiCoSb, whose gaps reach 2.2 eV, it fell short of all 14 measured coefficients, typically by a third. Our checks add no k-points between the lines that a note describes, so a value can occasionally be off by several times what they show, above all where many bands cross near an edge, as in a supercell."}, "notes": ["Each mass is that of one parabolic band with as many electrons and the same conductivity or Seebeck coefficient.", "While one sign of carrier conducts, the coefficient depends on how the relaxation time changes with energy, and not on its length. The second set of values has scattering in proportion to the density of states, which in doped crystals missed measurements by more, nearly always falling short, and sometimes had the wrong sign.", "The highest power factor is sought among the dopings of 10¹⁷ to 10²¹ per cm³ that give the coefficient the carriers' own sign, and leave the Fermi level within 0.5 eV of the gap.", "Doping only moves the Fermi level in the static crystal's bands, which is crude at 10²¹ per cm³. Phonon drag and polarons are left out, and whether the crystal can be so doped or so heated isn't calculated.", "The remaining notes are on the crystal's structure and ground state.", "In a wide-gap oxide of Ti, V, Nb, Ta, Mo or W, the gap in r²SCAN is typically 0 to 15% below the measured edge of absorption, by our tests."], "caution": "Some of these results are doubtful; see the notes after them.", "values": {"net_doping_per_cm3": [1e+18, 1e+19, 1e+20, 1e+21], "seebeck_coefficient_microvolt_per_K": {"300 K": [-484, -290, -117, -20], "600 K": [-567, -370, -179, -49], "900 K": [-615, -417, -223, -80]}, "seebeck_coefficient_with_scattering_by_density_of_states_microvolt_per_K": {"300 K": [-430, -238, -87, 13], "600 K": [-525, -329, -146, 9], "900 K": [-572, -375, -182, -13]}, "seebeck_coefficient_by_axis_microvolt_per_K": {"a": {"300 K": [-493, -298, -124, -22], "600 K": [-576, -378, -186, -56], "900 K": [-624, -426, -231, -90]}, "b": {"300 K": [-433, -235, -39, -111], "600 K": [-486, -288, -85, -99], "900 K": [-525, -326, -128, -77]}, "c": {"300 K": [-485, -290, -116, -7], "600 K": [-564, -367, -174, -16], "900 K": [-603, -405, -209, -33]}}, "conductivity_over_relaxation_time_1e18_per_ohm_m_s": {"300 K": [0.033, 0.33, 3.0, 17], "600 K": [0.029, 0.29, 2.7, 17], "900 K": [0.025, 0.25, 2.4, 16]}, "conductivity_over_relaxation_time_by_axis_1e18_per_ohm_m_s": {"a": {"300 K": [0.066, 0.66, 6.4, 42], "600 K": [0.062, 0.62, 6.0, 41], "900 K": [0.056, 0.56, 5.5, 40]}, "b": {"300 K": [0.011, 0.11, 0.6, 0.27], "600 K": [0.0057, 0.055, 0.37, 0.45], "900 K": [0.0034, 0.033, 0.24, 0.52]}, "c": {"300 K": [0.022, 0.22, 2.0, 9.6], "600 K": [0.019, 0.19, 1.8, 9.0], "900 K": [0.016, 0.16, 1.5, 8.0]}}, "fermi_level_above_the_conduction_band_bottom_eV": {"300 K": [-0.08, -0.02, 0.07, 0.36], "600 K": [-0.22, -0.1, 0.04, 0.34], "900 K": [-0.38, -0.2, 0.0, 0.31]}, "conductivity_mass_in_electron_masses": {"300 K": [0.85, 0.86, 0.94, 1.6], "600 K": [0.97, 0.98, 1.0, 1.7], "900 K": [1.1, 1.1, 1.2, 1.7]}, "seebeck_mass_in_electron_masses": {"300 K": [0.93, 0.94, 0.94, 0.65], "600 K": [0.89, 0.88, 0.86, 0.83], "900 K": [0.85, 0.85, 0.84, 0.93]}, "highest_power_factor_over_relaxation_time_1e10_W_per_m_K2_s": {"300 K": 4.3, "600 K": 8.7, "900 K": 13}, "doping_at_that_power_factor_per_cm3": {"300 K": 6e+19, "600 K": 1e+20, "900 K": 2e+20}, "seebeck_coefficient_at_that_power_factor_microvolt_per_K": {"300 K": -148, "600 K": -167, "900 K": -169}, "gap_of_these_bands_eV": 3.56}, "structure": {"cell": {"a": 3.902, "b": 26.639, "c": 5.546}, "sites": [["Ca", "4a", 0, 0.0557, 0], ["Ca", "4a", 0, 0.2164, 0.4353], ["Ta", "4a", 0, 0.34, 0.4627], ["Ta", "4a", 0, 0.4458, 0.9771], ["O", "4a", 0, 0.0443, 0.4724], ["O", "4a", 0, 0.148, 0.9757], ["O", "4a", 0, 0.2864, 0.6836], ["O", "4a", 0, 0.2981, 0.194], ["O", "4a", 0, 0.3906, 0.766], ["O", "4a", 0, 0.4104, 0.2812], ["O", "4a", 0, 0.488, 0.6679]], "relaxed_in": "r²SCAN", "starting_structure": "a guess, made by putting other elements into another crystal's structure, and relaxing or resizing it with learned potentials"}, "ground_state": {"method": "r²SCAN", "program": "dft", "energy_above_hull_meV_per_atom": 20, "magnetic_order": "none"}, "notes_on_the_results": {"notes": ["The bands have a gap of 3.56 eV, against a gap of 3.58 eV without spin–orbit coupling.", "The sums count the calculated bands' states within 1.2 eV of the band edges, with BoltzTraP2's limit on the Fermi function's argument (fd._FD_XMAX) set to 60. For the second set, our script finds the mean squared velocity at each energy in bins of 0.005 meV, on up to eight randomly shifted k-meshes.", "BoltzTraP2 interpolated the bands from 477 k-points that symmetry leaves distinct, and misses further points near the edges by about 1 meV. The crystal's lattice planes lie up to 13.3 Å apart, so each k-point near a band edge was put on a line of 16 across the zone, at right angles to those planes. As a check, the sums were repeated with lines of half as many, and with a Fourier series that is smoother from one line to the next, each time with other random shifts. That changes the given tables of Seebeck coefficients and conductivities by 1% or less, with a coefficient's size taken as at least 86 μV/K and at most 500.", "The values without an axis are for grains of all orientations side by side. It can conduct under 5% as well along b as it does at best, so the coefficient there is of little use.", "The remaining notes are on the crystal's structure and ground state.", "The crystal lies 20 meV per atom above another structure of this formula, one built by analogy with a form of Ca₂Nb₂O₇, in space group P2_1."]}, "run_times": {"this_property": ["r²SCAN+SOC single point with band energies, 3 runs (22 atoms, 40 k-points): from 25 s (bands at 43 k-points) to 2.1 min (bands at 87 k-points) on 16 vCPUs, summing to 3.7 min.", "r²SCAN+SOC single point with band energies, 2 runs (22 atoms, 40 k-points): 6.1 min (bands at 187 k-points) and 8.1 min (bands at 188 k-points) on 16 vCPUs (Intel Xeon).", "BoltzTraP2, band interpolation and Boltzmann transport, 3 runs (22 atoms, 38 bands): from 53 s to 66 s (both of those: 477 irreducible k-points) on 4 vCPUs (AMD EPYC), summing to 2.9 min.", "Together these used 5.0 vCPU-hours."]}}